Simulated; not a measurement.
{"formula": "NbTe2", "space_group": "R-3m", "property": "band gap", "method": {"name": "HSE06, without phonons or spin–orbit coupling", "program": "dft", "known_error": "In our tests HSE06 left no gap in two magnets that are measured to have one of about 1 eV or more."}, "notes": ["The calculation keeps the crystal's symmetry, so it could miss a gap that needs orbitals or charges to order, or atoms to pair.", "Spin–orbit coupling, which is left out, can open a gap in a partly filled 4d or 5d shell.", "An atomic sphere holds only a third to three quarters of a 4d or 5d ion's spin.", "The remaining notes are on the crystal's structure and ground state.", "r²SCAN+rVV10 can give a metal moments that are too large, or that the real one lacks, and can choose the wrong order."], "caution": "The crystal's structure or ground state is in some doubt; see the notes after the results.", "values": {"band_gap_eV": 0.0, "sizes_of_the_largest_moments_within_atomic_spheres_μB": {"Nb": 0.7}}, "measured": ["Measured on NbTe2 (C2/m): band gap 0 eV (a metal, no gap)."], "structure": {"cell": {"a": 3.711, "c": 83.002}, "sites": [["Nb", "6c", 0, 0, 0.0413], ["Nb", "6c", 0, 0, 0.4585], ["Te", "6c", 0, 0, 0.1032], ["Te", "6c", 0, 0, 0.147], ["Te", "6c", 0, 0, 0.2701], ["Te", "6c", 0, 0, 0.3138]], "relaxed_in": "r²SCAN+rVV10", "starting_structure": "a calculated one from the Alexandria database"}, "ground_state": {"method": "r²SCAN+rVV10", "program": "dft", "energy_above_hull_meV_per_atom": 0, "band_gap_eV": 0.0, "band_gap_with_spin_orbit_eV": 0.0, "magnetic_order": "ferrimagnetic", "kind_of_order_is_decided_in_this_method": false}, "notes_on_the_results": {"notes": ["Neither spin has a gap at the Fermi level in HSE06.", "The remaining notes are on the crystal's structure and ground state.", "The crystal's relaxation moved far from the starting structure.", "The crystal's relaxation began in space group Cmce with 12 atoms in the primitive cell, and didn't keep that symmetry, though it ended within 0.03 Å of some that it had lacked.", "The magnetic order is undecided, since the lowest states are too close to rank with confidence. Its opposed Nb moments are equal, as in an antiferromagnet, and it counts as ferrimagnetic only because no symmetry relates their sites."]}, "run_times": {"this_property": ["HSE06 single point with band energies (12 atoms, 64 k-points, bands at 8 k-points, spin-polarised): 4.0 min on 16 vCPUs (AMD EPYC).", "HSE06 single point with band energies (12 atoms, 64 k-points, bands at 8 k-points, spin-polarised): 3.0 min on 32 vCPUs (AMD EPYC).", "PBEsol+U single point, 6 runs (12 atoms, 16 k-points, spin-polarised): 12 to 28 s each on 4 vCPUs (AMD EPYC), summing to 96 s.", "PBEsol+U search for the lowest filling of the orbitals (12 atoms, 16 k-points, spin-polarised, light settings): 48 s on 4 vCPUs (AMD EPYC).", "Together these used 2.8 vCPU-hours."]}}